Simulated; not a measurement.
{"formula": "GeSeS", "space_group": "P2_1/c", "property": "vacancy", "of": {"defect": "Ge vacancy", "charge": 0}, "method": {"name": "r²SCAN+rVV10 supercell, relaxed in a fixed cell", "program": "dft", "known_error": "In 25 pure metals the vacancy's energy was 0.3 eV from the measured one on average and up to 1.1 eV off, and five vacancies other than O's in compounds with a gap were 0.2 to 1.1 eV too low; no alloy or metallic compound was checked, and of magnetic compounds only two oxides, whose O vacancies were 0.3 and 0.9 eV too high."}, "notes": ["Only the neutral defect was calculated, though in a crystal with a gap a charged one may cost less.", "The remaining notes are on the crystal's structure and ground state.", "The gap in r²SCAN+rVV10 is typically 20 to 30% too narrow, by our tests."], "values": {"formation_energy_with_its_atom_put_in_its_element_eV": null, "element_as": null, "change_of_net_moment_muB": null}, "structure": {"cell": {"a": 6.207, "b": 8.434, "c": 5.989, "beta": 99.86}, "sites": [["Ge", "4e", 0.1269, 0.1388, 0.1275], ["Se", "4e", 0.2529, 0.6076, 0.5073], ["S", "4e", 0.2533, 0.1385, 0.4985]], "relaxed_in": "r²SCAN+rVV10", "starting_structure": "a calculated one, made by putting other elements into a structure from the Materials Project or the Crystallography Open Database and relaxing it with the learned potential PET-OMat"}, "ground_state": {"method": "r²SCAN+rVV10", "program": "dft", "energy_above_hull_meV_per_atom": 7, "magnetic_order": "none"}, "notes_on_the_results": {"notes": ["Its energy isn't settled. Of the 51 atoms over 5.0 Å away, it moves 1 by more than the 0.5 Å that is allowed. The largest such move is S's 0.52 Å, so the supercell may be too small for it, or the crystal unstable. In a supercell of 72 atoms that repeats every 12.6 Å, the calculation gave 2.96 eV for the vacancy, against Ge (space group Fd-3m). A lone vacancy's energy in this crystal may be very different, so nothing here counts as a value. A learned potential (PET-OMat) gave DFT its first guess. Ten further starting structures for DFT had a new bond or two between the vacancy's anions, or one anion moved into the empty site. Those gave no clearly lower form."]}, "run_times": {"this_property": ["The learned potential PET-OMat, relaxations of a supercell with a vacancy (71 atoms, 1 defect position): 62 s on 16 vCPUs (AMD EPYC).", "r²SCAN+rVV10 relaxation in a fixed cell, 15 runs (4 k-points): from 49 s (71 atoms, 6 steps) to 2.5 min (71 atoms, spin-polarised, 7 steps) on 16 vCPUs, summing to 22 min.", "r²SCAN+rVV10 single point, 30 runs (71 atoms): from 31 s to 62 s (both of those: 4 k-points, spin-polarised) on 16 vCPUs, summing to 25 min.", "r²SCAN+rVV10 single point, 2 runs (12 atoms): 9 s (24 k-points) and 16 s (72 k-points) on 4 vCPUs (AMD EPYC).", "Together these used 13 vCPU-hours.", "Its runs, timed or not, include those on the perfect crystal, but not any shared ones behind its element's energy."]}}